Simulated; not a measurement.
{"formula": "CaNi2Al9", "space_group": "I4_1/amd", "property": "orbital make-up of the electronic states", "method": {"name": "r²SCAN, with Löwdin's projections of the states", "program": "our DFT code", "known_error": "In our tests on 61 crystals, our DFT code and VASP agreed within 0.05 eV on a centre and 1 point on a share nine times in ten, but another choice of orbitals often changes a share by 10 to 60% of itself, and typically moves a centre by 0.1 eV, or by 0.3 for an early metal's d and 0.7 for a metal's p."}, "notes": ["Our DFT code projects the states on free atoms' orbitals, made orthogonal by Löwdin's method, and our own script averages over energy, so counts and shares are approximate.", "A shell's centre is the mean energy of the middle 80% of its filled states, over all its element's atoms, and its marks are the means around their 10% and 90% points. Its count includes its share of the bonds, so a formally empty shell has one too.", "Energies are from the Fermi level, and states are counted down to −12 eV, or −17 for Al 3p. A shell may have gaps between its marks, so its centre is a mean and needn't be a level. Weight in a distant band can pull a mark far out, and the centre too.", "Densities of states are of both spins, and are converged to about 5%, except beside narrow peaks and in dips. Those at the Fermi level are averaged over about 0.1 eV, so beside a steep edge they take in its tail.", "The rest of the states lies in shells that aren't named, such as most elements' outer s, or in no orbital, as between the atoms. Most metals' empty p shells aren't projected on, so their neighbours' counts and shares take in part of that weight.", "The empty d shell of Ca is projected on for the shares, and not for the counts.", "The d shell of Ca is wide enough to take in part of the neighbours' states, so its weight at the Fermi level can be too high."], "structure": {"origin_choice": 2, "cell": {"a": 10.607, "c": 6.811}, "sites": [["Ca", "4a", 0, 0.75, 0.125], ["Ni", "8d", 0, 0, 0.5], ["Al", "4b", 0, 0.25, 0.375], ["Al", "32i", 0.1223, 0.053, 0.1878]], "relaxed_in": "r²SCAN", "starting_structure": "a calculated one from the Alexandria database"}, "values": {"filled_shells": {"Ni 3d": {"electrons_per_atom": 8.9, "centre_eV": -2.76, "lower_mark_eV": -4.0, "upper_mark_eV": -1.6}, "Al 3p": {"electrons_per_atom": 2.3, "centre_eV": -4.32, "lower_mark_eV": -8.7, "upper_mark_eV": -1.1}}, "states_at_the_fermi_level_per_eV_per_atom": 0.32, "mean_states_per_eV_per_atom_in_ranges_from_the_fermi_level": {"−1.5 to 0 eV": 0.3, "−0.3 to 0 eV": 0.31, "0 to 0.3 eV": 0.4, "0 to 1.5 eV": 0.43}, "shares_at_the_fermi_level_percent": {"Al 3p": 44, "Ni 3d": 16, "Ca 3d": 7, "the rest": 34}, "states_at_the_fermi_level_per_eV_per_atom_of_its_element": {"Ca 3d": 0.27, "Ni 3d": 0.3, "Al 3p": 0.19}}, "ground_state": {"method": "r²SCAN", "program": "our DFT code", "energy_above_hull_meV_per_atom": 33, "magnetic_order": "none"}, "notes_on_the_results": {"notes": ["Within 1.5 eV of the Fermi level the density of states, per eV and atom and averaged over about 0.1 eV, is highest (0.49) at +1.05 eV. Within 1.5 eV of the Fermi level it is lowest (0.22) at −1.30 eV.", "The remaining notes are on the crystal's structure and ground state.", "Another structure of this formula, one built by analogy with a form of CaCo₂Al₉, in space group P6/mmm, lies 24 meV per atom below the crystal."]}, "run_times": {"this_property": ["Our DFT code, r²SCAN single point with density of states, 2 runs (24 atoms, 6×6×6 k-mesh, 12×12×12 k-mesh for the density of states): 32 s to 1.9 min each on 16 vCPUs.", "Of these, the runs added for the analysis of the shells (methods run: r²SCAN) used 30 vCPU-minutes.", "Of these, the runs added for the analysis of the Fermi level (methods run: r²SCAN) used 8.5 vCPU-minutes.", "A calculation may also rest on runs that weren't added for it."]}}